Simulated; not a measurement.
{"formula": "Ba3NiON2", "space_group": "P4/mmm", "property": "magnetic ground state among collinear orders", "method": {"name": "r²SCAN", "program": "dft", "known_error": "On insulators without a U in our tests, it told rightly whether a magnet has a net moment or is an antiferromagnet in 124 of 135, missed measured ordered moments by 0.4 μB on average, and gave an order to 9 of 22 that really have none. Its competing phases and elements may have used one too. Put on one zero, their energies agreed within 0.13 meV per atom in nine of ten, but about one magnetic run in fifty ended in another state."}, "notes": ["The moments are spins alone, and a site's is that within a sphere whose radius is about 0.4 of its atom's shortest bond."], "caution": "Some of these results are doubtful; see the notes after them.", "structure": {"cell": {"a": 4.041, "c": 9.165}, "sites": [["Ba", "1a", 0, 0, 0], ["Ba", "2h", 0.5, 0.5, 0.2937], ["Ni", "1b", 0, 0, 0.5], ["O", "1c", 0.5, 0.5, 0], ["N", "2g", 0, 0, 0.3103]], "relaxed_in": "r²SCAN", "starting_structure": "a calculated one, made by putting other elements into a structure from the Materials Project or the Crystallography Open Database and relaxing it with the learned potential PET-OMat"}, "values": {"magnetic_order": "antiferromagnetic", "kind_of_order_is_decided_in_this_method": false, "net_moment_μB_per_formula_unit": 0.0, "site_moments_μB": {"Ni": [1.02, -1.02], "N": [0.27, -0.27]}, "list_of_orders": [{"order": "the ground state's order (spins opposed in half of the Ni–Ni pairs at 4.05 Å and all at 9.14 Å)", "energy_meV_per_magnetic_atom": -57}, {"order": "spins opposed in half of the Ni–Ni pairs at 4.05 Å and none at 9.14 Å", "energy_meV_per_magnetic_atom": -54}, {"order": "spins opposed in all of the Ni–Ni pairs at 4.05 Å and all at 9.14 Å", "energy_meV_per_magnetic_atom": -17.8}, {"order": "spins opposed in all of the Ni–Ni pairs at 4.05 Å and none at 9.14 Å", "energy_meV_per_magnetic_atom": -15.0}, {"order": "parallel spins", "energy_meV_per_magnetic_atom": 0}]}, "ground_state": {"method": "r²SCAN", "program": "dft", "energy_above_hull_meV_per_atom": 4}, "notes_on_the_results": {"notes": ["By their coarse meshes of k-points, the list's energies can be several meV off.", "The magnetic order is undecided, since the states that were compared may fill their orbitals differently. The values are for the one that ends lowest. Spins are opposed in half of the Ni–Ni pairs at 4.04 Å and in all at 5.71 Å. The spins form alternating (101) layers, 3.7 Å apart.", "This is the lowest state found from seven collinear starts. The list's distances and energies, per Ni, are from rougher runs with fewer k-points, on the structure relaxed from parallel spins. With the two compared states relaxed and with the full k-points, this state lies 58 meV per Ni below parallel spins. The list leaves out further states, from −3.3 up.", "This order drops a symmetry axis through the Ni ions, whose partly filled d level can then take a filling of its orbitals that parallel spins may have missed. So its difference from parallel spins may not be a coupling of the spins, and the order is in doubt.", "Without a U, the gap in r²SCAN of a compound with moments on an open d shell can be several times too narrow."]}}